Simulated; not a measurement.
{"formula": "Pd3In", "space_group": "I4/mmm", "property": "Seebeck coefficient against doping and temperature", "of": {"carriers": "holes"}, "method": {"name": "Boltzmann equation at a constant relaxation time, on HSE06's bands with spin–orbit coupling, as our own script fitted them to its levels and r²SCAN's", "program": "The DFT code and BoltzTraP2 26.3.1", "known_error": "In our tests on five undoped semimetals at 300 K, it had the wrong sign in two, and missed the measured coefficients by 8 to 79 μV/K, while it gave another, Fe₂VAl, a false gap of about 1 eV. In later tests with the DFT code on ScAs and WSi₂, whose bands overlap by over 1 eV, it had the right signs, and missed their small coefficients by up to 7 μV/K. Our only test on a doped crystal whose bands overlap by over 0.1 eV in r²SCAN was Cu₃SbSe₄, which is really a semiconductor, and there it missed measured coefficients by up to 370 μV/K."}, "notes": ["Each mass is that of one parabolic band with as many holes and the same conductivity or Seebeck coefficient. Those are of the holes alone, and count the undoped crystal's own among them.", "The values without an axis are for grains of all orientations side by side.", "While one sign of carrier conducts, the coefficient depends on how the relaxation time changes with energy, and not on its length. The second set of values has scattering in proportion to the density of states, which in doped crystals missed measurements by more, nearly always falling short, and sometimes had the wrong sign. Among undoped semimetals it had the measured sign in CoSi, NbP, NbAs, TaAs and ScAs, but on r²SCAN's bands not in Fe₂VAl.", "Doping only moves the Fermi level in the static crystal's bands, which is crude at 10²¹ per cm³. Phonon drag and polarons are left out, and whether the crystal can be so doped or so heated isn't calculated."], "caution": "Some of these results are doubtful; see the notes after them.", "structure": {"cell": {"a": 4.081, "c": 15.344}, "sites": [["Pd", "4c", 0, 0.5, 0], ["Pd", "4d", 0, 0.5, 0.25], ["Pd", "4e", 0, 0, 0.1261], ["In", "4e", 0, 0, 0.375]], "relaxed_in": "r²SCAN", "starting_structure": "a calculated one from the Materials Project"}, "values": {"seebeck_coefficient_microvolt_per_K": null}, "ground_state": {"method": "r²SCAN", "program": "dft", "energy_above_hull_meV_per_atom": 0, "magnetic_order": "none"}, "notes_on_the_results": {"notes": ["The interpolation misses further points by about 15 meV, which is more than our check allows. So the figures are only a guide, and aren't counted as this crystal's values.", "The bands are r²SCAN's, corrected by a fit to HSE06's own levels at 62 k-points. Near the edges the fit misses a point that is left out of it by about 21 meV, on average.", "The bands have an overlap of 1.13 eV, against an overlap of 0.83 eV in r²SCAN with spin–orbit coupling. A narrow gap or an overlap can change much with the method, and these results with it. HSE06 was made self-consistent on a thin k-mesh, which can widen a narrow gap by about 0.05 eV.", "Within 0.3 eV of their top, the valence bands have maxima at a point near k = (0.14, 0.14, 1) (4 valleys). Here k is in the reciprocal axes of the conventional cell. Valleys with a barrier of under 15 meV between them count as one.", "BoltzTraP2 interpolated the bands from 807 k-points that symmetry leaves distinct, and misses further points in and around the overlap by about 15 meV.", "If the real crystal has a gap, even HSE06 may leave it too narrow or closed, since the structure was relaxed without one, which can move the bonds that set it.", "The undoped crystal's own electrons and holes change the coefficient by 10 μV/K or more up to 10²¹ per cm³ at 300 K, up to 10²¹ at 600 K and up to 10²¹ at 900 K, and the second set's often at heavier doping and lower temperature too. Those values hang on the overlap, and on giving electrons and holes the same relaxation time.", "The undoped values hang on the overlap, and the coefficient above all on the assumption that electrons and holes have the same relaxation time.", "The highest power factor is sought among the dopings of 10¹⁷ to 10²¹ per cm³ that give the coefficient the carriers' own sign, and leave the Fermi level within 0.5 eV of the overlap. At 300 K it is still rising at one of those limits. At 300, 600 and 900 K its coefficient is under 100 μV/K in size, so the carriers' own conduction of heat would leave a poor thermoelectric."]}, "run_times": {"this_property": ["r²SCAN+SOC single point with band energies, 14 runs (8 atoms, 400 k-points): from 12 s (bands at 89 k-points) to 22 s (bands at 87 k-points) on 16 vCPUs (AMD EPYC), summing to 4.0 min.", "Gaussian-process model of a hybrid's correction to the bands, 5 runs: 2 s each on 4 vCPUs, summing to 10 s.", "HSE06+SOC single point with band energies, 4 runs (8 atoms, 32 k-points, light settings): from 46 min (bands at 12 k-points) to 59 min (bands at 18 k-points) on 16 vCPUs (AMD EPYC), summing to 3.5 h.", "BoltzTraP2, band interpolation and Boltzmann transport (8 atoms, 16 bands, 807 irreducible k-points): 38 s on 4 vCPUs (AMD EPYC).", "BoltzTraP2, band interpolation and search for valleys (8 atoms, 16 bands, 807 irreducible k-points): 28 s on 4 vCPUs (AMD EPYC).", "Together these used 56 vCPU-hours."]}}